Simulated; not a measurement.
{"formula": "HoMn4Al8", "space_group": "I4/mmm", "property": "dilute substitutional solute", "of": {"solute": "Cu"}, "method": {"name": "r²SCAN supercell, relaxed in a fixed cell and corrected for its strain", "program": "our DFT code", "known_error": "In pure non-magnetic metals, plain r²SCAN missed 22 measured heats of solution by 0.13 eV on average and up to 0.5, 32 changes of volume by 0.6 Å³ and up to 3.8, with transition metals' the worst, and 18 bindings with a vacancy by 0.07 eV and up to 0.2, and all three heats at saturation were 0.3 to 0.7 eV too high; no compound was checked; no magnet was checked in this functional."}, "notes": ["One atom of Cu took the place of one of Mn or Al or Ho in an antiferromagnetic supercell of 52 atoms that repeats every 10.2 Å, and the atoms were relaxed in the fixed cell. Each of four unlike sites was calculated.", "An element's sites are numbered in the order in which the structure lists them.", "The remaining notes are on the crystal's structure and ground state.", "Ho is calculated as trivalent, with its 4f electrons held in the core, so their moment and levels are left out. Its PAW file is pslibrary's, regenerated with an added f projector that was set by agreement with VASP.", "A non-collinear magnetic order, of which none was calculated, may be lower.", "r²SCAN can give a metal moments that are too large, or that the real one lacks, and can choose the wrong order."], "caution": "The crystal's structure or ground state is in some doubt; see the notes after the results.", "values": {"replaces": "Mn", "heat_of_solution_from_its_element_eV": -0.43, "chemical_potential_of_the_replaced_atom_for_that_heat_from_its_element_eV": -0.6, "heat_of_solution_at_saturation_eV": 0.09, "change_of_volume_Å3_per_solute_atom": -1.3}, "structure": {"cell": {"a": 8.874, "c": 5.08}, "sites": [["Ho", "2a", 0, 0, 0], ["Mn", "8f", 0.25, 0.25, 0.25], ["Al", "8i", 0.3417, 0, 0], ["Al", "8j", 0.2793, 0.5, 0]], "relaxed_in": "r²SCAN", "starting_structure": "a calculated one from the Materials Project"}, "ground_state": {"method": "r²SCAN", "program": "our DFT code", "energy_above_hull_meV_per_atom": 0, "magnetic_order_without_4f_moments": "antiferromagnetic"}, "notes_on_the_results": {"notes": ["Its heat of solution on Mn is −0.43 eV, counted from fcc Cu (space group Fm-3m), so dissolving it gives off heat. That is for the growth of the host that favours the solute most, with a chemical potential, counted from the element at 0 K, of −0.60 eV for Mn, in equilibrium with solid HoAl₂ from the Materials Project and solid HoMn₃Al₉ (structure by analogy). The heat would be 0.49 eV on Al2, 0.52 eV on Al1 and 1.81 eV on Ho, in the growth that favours each. So those differences needn't be site preferences. The Cu prefers the site of Mn to that of Al2 by 1.04 eV where the host is grown poorest in Mn or Ho, and the site of Mn to that of Al2 by 0.75 eV where it is poorest in Al. At saturation the heat on Mn is 0.09 eV, with chemical potentials, counted from the elements at 0 K, of −0.51 eV for Cu and −0.58 eV for Mn, in equilibrium with solid HoMn₃Al₉ (structure by analogy) and solid HoCu₅Al₇ (structure by analogy). That heat depends on how stable solid HoMn₃Al₉ and solid HoCu₅Al₇ really are, for which only a predicted structure was used. The higher the heat at saturation, the less dissolves.", "With the Cu on Mn, relaxing moves the nearest atoms: 2 Mn by 0.02 Å outwards; 8 Al by 0.01 Å outwards on average. The Cu stays on the site, and as nearest neighbours has 2 Mn at 2.56 Å and 8 Al at 2.57 to 2.71 Å. By the cell's stress and the host's bulk modulus, each atom of Cu would shrink the crystal by 1.3 Å³, or 9% of a mean atom's volume. The Cu itself has next to no moment. The cell has a net moment of 2.87 μB.", "On Al2 the Cu would change the volume by −1.8 Å³, and has 4 Mn at 2.58 Å and 6 Al at 2.67 to 2.78 Å. On Al1 it would change the volume by −1.7 Å³, and has 9 Al at 2.66 to 3.18 Å, 4 Mn at 2.72 Å and 1 Ho at 3.06 Å. On Ho it would change the volume by −3.5 Å³, ends 0.85 Å off the site, and has 8 Al at 2.61 to 2.92 Å.", "No site between the atoms was calculated. Each cell was relaxed again after the Cu had been pushed 0.3 Å off its place, so that no symmetry could hold it. That lowered the cell's energy by 0.26 eV for the lone Cu on Ho, and the results above are for that form. A lower form may still have been missed. Zero-point motion and the entropy of vibrations are left out. The 4f electrons of Ho are held in the core, so their moments are left out, and their number can't change.", "The remaining notes are on the crystal's structure and ground state.", "Against the structure on which the magnetic orders were first compared, the lowest one's relaxation strains the crystal by up to 2.3% and shifts atoms by up to 0.04 Å."]}, "run_times": {"this_property": ["Choice of a supercell: 3 s on 16 vCPUs (AMD EPYC).", "Our DFT code, r²SCAN single point, 18 runs (spin-polarised): from 34 s (52 atoms, 3×3×3 k-mesh) to 8.5 min (52 atoms, 192 k-points) on 16 vCPUs, summing to 48 min.", "Our DFT code, r²SCAN relaxation in a fixed cell, 13 runs (52 atoms, 3×3×3 k-mesh, spin-polarised): from 57 s (4 steps) to 6.0 min (7 steps) on 16 vCPUs, summing to 26 min.", "Together these used 20 vCPU-hours.", "Its runs, timed or not, include those on the perfect crystal, but not any shared ones behind its elements' energies and its competing phases."]}}